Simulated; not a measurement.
{"formula": "Zn", "space_group": "P6_3/mmc", "property": "Seebeck coefficient against doping and temperature", "of": {"carriers": "electrons"}, "method": {"name": "Boltzmann equation at a constant relaxation time, on r²SCAN's bands with spin–orbit coupling", "program": "The DFT code and BoltzTraP2 26.3.1", "known_error": "In our tests on six undoped semimetals at 300 K, it had the wrong sign in four, and missed the measured coefficients by 9 to 177 μV/K. In later tests with the DFT code on ScAs and WSi₂, whose bands overlap by over 1 eV, it had the right signs, and missed their small coefficients by up to 7 μV/K. Our only test on a doped crystal whose bands overlap by over 0.1 eV in r²SCAN was Cu₃SbSe₄, which is really a semiconductor, and there it missed measured coefficients by up to 340 μV/K."}, "notes": ["Each mass is that of one parabolic band with as many electrons and the same conductivity or Seebeck coefficient. Those are of the electrons alone, and count the undoped crystal's own among them. The Seebeck mass is null where no such band was found.", "The values without an axis are for grains of all orientations side by side.", "While one sign of carrier conducts, the coefficient depends on how the relaxation time changes with energy, and not on its length. The second set of values has scattering in proportion to the density of states, which in doped crystals missed measurements by more, nearly always falling short, and sometimes had the wrong sign. Among undoped semimetals it had the measured sign in CoSi, NbP, NbAs, TaAs and ScAs, but on r²SCAN's bands not in Fe₂VAl.", "Doping only moves the Fermi level in the static crystal's bands, which is crude at 10²¹ per cm³. Phonon drag and polarons are left out, and whether the crystal can be so doped or so heated isn't calculated."], "caution": "Some of these results are doubtful; see the notes after them.", "structure": {"cell": {"a": 2.623, "c": 4.813}, "sites": [["Zn", "2c", "1/3", "2/3", 0.25]], "relaxed_in": "r²SCAN", "starting_structure": "a measured one from the Crystallography Open Database"}, "values": {"seebeck_coefficient_microvolt_per_K": null}, "ground_state": {"method": "r²SCAN", "program": "dft", "energy_above_hull_meV_per_atom": 0, "magnetic_order": "none"}, "notes_on_the_results": {"notes": ["The interpolation misses further points by about 26 meV and puts a band edge 166 meV beyond every calculated level, which is more than our check allows. So the figures are only a guide, and aren't counted as this crystal's values.", "The undoped crystal's own electrons and holes change the coefficient by 10 μV/K or more up to 10²¹ per cm³ at 300 K, up to 10²¹ at 600 K and up to 10²¹ at 900 K, and the second set's often at heavier doping and lower temperature too. Those values, of which some even have their sign reversed, hang on the overlap, and on giving electrons and holes the same relaxation time. r²SCAN can close a real gap.", "The bands have an overlap of 4.64 eV, against an overlap of 4.51 eV without spin–orbit coupling. A narrow gap or an overlap can change much with the method, and these results with it.", "Within 0.3 eV of their bottom, the conduction bands have minima at Γ (one valley).", "BoltzTraP2 interpolated the bands from 610 k-points that symmetry leaves distinct, and misses further points in and around the overlap by about 26 meV.", "If the real crystal has a gap, even HSE06 may leave it too narrow or closed, since the structure was relaxed without one, which can move the bonds that set it.", "The undoped values hang on the overlap, and the coefficient above all on the assumption that electrons and holes have the same relaxation time. At 300, 600 and 900 K the two sets disagree even in its sign, so the bands alone don't settle it.", "No doping that was calculated gives the coefficient the carriers' own sign, so they have no power factor.", "The remaining notes are on the crystal's structure and ground state.", "Its volume ends 6% smaller than in the measured structure from which it began, which is beyond the usual error."]}, "run_times": {"this_property": ["r²SCAN+SOC single point with band energies, 3 runs (2 atoms, 2,304 k-points): from 11 s (bands at 285 k-points) to 13 s (bands at 245 k-points) on 4 vCPUs (AMD EPYC), summing to 36 s.", "BoltzTraP2, band interpolation and Boltzmann transport (2 atoms, 4 bands, 610 irreducible k-points): 31 s on 4 vCPUs (AMD EPYC).", "BoltzTraP2, band interpolation and search for valleys (2 atoms, 4 bands, 610 irreducible k-points): 17 s on 4 vCPUs (AMD EPYC).", "Together these used 5.6 vCPU-minutes."]}}